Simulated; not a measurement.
{"formula": "Y3Bi2Te", "space_group": "Immm", "property": "Bader charges", "method": {"name": "r²SCAN+rVV10, with Bader's analysis of the density", "program": "our DFT code", "known_error": "In our tests on over 100 crystals, our DFT code's and VASP's mean charges of an element differed by 0.01 e in the median, and by about 0.3 e at most, in perchlorates, where our DFT code's match a calculation with all the electrons."}, "notes": ["A Bader charge is not an oxidation state: in a salt it's usually smaller, and in an alloy it also counts how the atoms share the space.", "Our own script averages the atoms' charges, and gives any maximum of the density on a bond between two like atoms of a non-metal or metalloid to those atoms.", "Electrons between the atoms, as in an electride, count as an atom's unless the density has a maximum there.", "The values leave out spin–orbit coupling."], "structure": {"cell": {"a": 4.42, "b": 6.24, "c": 13.238}, "sites": [["Y", "2a", 0, 0, 0], ["Y", "4i", 0, 0, 0.331], ["Bi", "4j", 0.5, 0, 0.166], ["Te", "2d", 0.5, 0, 0.5]], "relaxed_in": "r²SCAN+rVV10", "starting_structure": "a calculated one from the Open Quantum Materials Database"}, "values": {"mean_charges_e": {"Y": 1.69, "Bi": -1.78, "Te": -1.52}, "mean_basin_volumes_Å3": {"Y": 17.4, "Bi": 44.2, "Te": 42.0}}, "ground_state": {"method": "r²SCAN+rVV10", "program": "our DFT code", "energy_above_hull_meV_per_atom": 0, "magnetic_order": "none"}, "run_times": {"this_property": ["Our DFT code, r²SCAN+rVV10 single point with Bader charges (6 atoms, 480 k-points): 28 s on 4 vCPUs (AMD EPYC)."]}}